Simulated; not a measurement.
{"formula": "HgPuI3", "space_group": "P-1", "property": "effective masses", "method": {"name": "r²SCAN+rVV10 without spin–orbit coupling or phonons, as the bare bands' conductivity masses, averaged over each edge's carriers at 300 K", "program": "The DFT code and BoltzTraP2 26.3.1", "known_error": "We have no test on magnets or on bands as narrow as its electrons', whose masses depend strongly on the functional, and whose real carriers often hop as small polarons."}, "notes": ["A carrier's mass is the harmonic mean over directions.", "The distance to the next band is the least at one k-point, among the states within 0.1 eV of the edge.", "The moments are held in their order, which a real crystal may have lost at 300 K. Another order, even of nearly the same energy, can halve or double a heavy mass.", "Values are capped at 50 mₑ. A heavier mass is only rough, and the interpolation's noise can make it far too light.", "In reality an actinide's 5f bands are much changed by spin–orbit coupling and by correlation, which are left out, so the figures for any edge that is made of them are only a rough guide.", "The remaining notes are on the crystal's structure and ground state.", "The crystal's structure is within 0.1 Å of space group C2/m.", "A partly filled 5f shell has several states in r²SCAN, and a calculation can end in one that is up to 0.1 eV per atom above the lowest, with another gap and another ranking of the magnetic orders. An order of the 5f electrons can distort a crystal far more here than it really does: in our tests it strained a cubic one by 3.5%.", "r²SCAN puts the filled 5f levels of plutonium too high and the empty ones too low, so the real gap may be much wider than r²SCAN's, as it was by 1.5 to 2 eV in our tests of three dioxides.", "r²SCAN+rVV10 can choose the wrong magnetic order, or give one to a crystal that really has none."], "caution": "Some of these results are doubtful; see the notes after them.", "structure": {"cell": {"a": 7.656, "b": 7.689, "c": 9.482, "alpha": 98.02, "beta": 98.14, "gamma": 119.16}, "sites": [["Hg", "2i", 0.2068, 0.2053, 0.4988], ["Pu", "2i", 0.3316, 0.6685, 0.0003], ["I", "2i", 0.0664, 0.7145, 0.2041], ["I", "2i", 0.286, 0.933, 0.7961], ["I", "2i", 0.3795, 0.3796, 0.1761]], "relaxed_in": "r²SCAN+rVV10", "starting_structure": "a calculated one from the Alexandria database"}, "values": {"electron_mass_mₑ": 24, "electron_masses_by_direction_mₑ": {"along a": 8.2, "at 18° from the normal to the ab plane": "over 50", "at 30° from [01−1]": "over 50"}, "electron_mass_within_layers_mₑ": 16, "electron_density_of_states_mass_mₑ": 12, "effective_density_of_conduction_states_at_300_K_per_cm3": 1e+21, "distance_to_the_next_conduction_band_of_its_spin_eV": 0.03, "hole_mass_mₑ": 2.9, "hole_masses_by_direction_mₑ": {"along [11−1]": 1.1, "at 12° from [111]": 10, "at 4° from [1−10]": 23}, "hole_mass_within_layers_mₑ": 3.3, "hole_density_of_states_mass_mₑ": 4.7, "effective_density_of_valence_states_at_300_K_per_cm3": 2.5e+20, "distance_to_the_next_valence_band_of_its_spin_eV": 0.0}, "ground_state": {"method": "r²SCAN+rVV10", "program": "dft", "energy_above_hull_meV_per_atom": 109, "magnetic_order": "antiferromagnetic", "kind_of_order_is_decided_in_this_method": false}, "notes_on_the_results": {"notes": ["Electrons: 8.20 mₑ along a, 410 at 18° from the normal to the ab plane and 870 at 30° from [01−1], with a harmonic mean of 23.9. Within the layers the mass runs from 8.20 mₑ along a to 790 at 14° from the normal to the ac plane, with a harmonic mean of 16.2, or 14.1 with the heavier counted as 50. Their density-of-states mass, with all bands and valleys, is 11.8 mₑ. At the edge's own wavevector, the next band of its spin lies 0.06 eV higher. Among the states within 0.1 eV of the edge, that vertical distance falls to about 0.03 eV.", "The gap of these bands, 0.66 eV, is well under HSE06's, 1.64, so their edges may be other states than the real ones, or have other shapes.", "The magnetic cell is twice as large as the crystal's primitive cell. That folds the bands, so the next band can be the same one, brought from another wavevector.", "The remaining notes are on the crystal's structure and ground state.", "The crystal's relaxation began in space group R-3 with 10 atoms in the primitive cell, and didn't keep that symmetry.", "The ground state's moments on plutonium are the spins alone, without the orbital moments that spin–orbit coupling brings. The real moments on plutonium, and their order, may be quite different, or they may vanish.", "The magnetic order is undecided, since the lowest states are too close to rank with confidence.", "The ground state's band edges weren't searched for again with spin–orbit coupling, so its gap with that may be too wide."]}, "run_times": {"this_property": ["r²SCAN+rVV10 single point with band energies, 5 runs (20 atoms, 60 k-points, spin-polarised): from 16 min (bands at 36 k-points) to 25 min (bands at 320 k-points) on 32 vCPUs (Intel Xeon), summing to 1.7 h.", "BoltzTraP2, band interpolation and Boltzmann transport (20 atoms, 20 bands, 526 irreducible k-points): 7 s on 4 vCPUs (AMD EPYC).", "Together these used 55 vCPU-hours."]}}